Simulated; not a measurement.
{"formula": "C6H4Cl2N2O", "space_group": "C2/c", "property": "spin–orbit splittings at the band edges", "method": {"name": "r²SCAN with spin–orbit coupling", "program": "dft", "known_error": "In our tests on 11 semiconductors with no atom heavier than tellurium, r²SCAN's split-off energies were typically 5% under the measured ones (in Carrier and Wei, arXiv:cond-mat/0403409), while its gaps are usually too narrow, and its spin splittings have had only one test against measurement (Sakano et al., arXiv:1205.3005)."}, "notes": ["The bands, and so the gap, were made self-consistent with spin–orbit coupling, with no atom moved.", "The crystal has an inversion, which with time reversal keeps every level twofold, so no band's spins are split.", "Coordinates of k are in the reciprocal axes of the conventional cell.", "The remaining notes are on the crystal's structure and ground state.", "In a crystal of molecules, the gap in r²SCAN+rVV10 was typically 35 to 45% narrower than by G₀W₀ in our tests."], "structure": {"cell": {"a": 28.474, "b": 3.636, "c": 15.022, "beta": 118.07}, "sites": [["C", "8f", 0.0725, 0.2269, 0.0444], ["C", "8f", 0.083, 0.3648, 0.1381], ["C", "8f", 0.1132, 0.2236, 0.0189], ["C", "8f", 0.1336, 0.4959, 0.2027], ["C", "8f", 0.1635, 0.3598, 0.0879], ["C", "8f", 0.2468, -0.0189, 0.8774], ["H", "8f", 0.0336, 0.1248, -0.0088], ["H", "8f", 0.1433, 0.3939, 0.7765], ["H", "8f", 0.2006, 0.2344, -0.0007], ["H", "8f", 0.2432, 0.1582, 0.3098], ["O", "8f", 0.2103, -0.0117, 0.8988], ["N", "8f", 0.1724, 0.4931, 0.1771], ["N", "8f", 0.2052, 0.3583, 0.0645], ["Cl", "8f", 0.033, 0.3736, 0.1726], ["Cl", "8f", 0.101, 0.0544, 0.903]], "relaxed_in": "r²SCAN+rVV10", "starting_structure": "a measured one from the Crystallography Open Database"}, "values": {"r²SCAN_gap_without_the_coupling_eV": 3.06, "r²SCAN_gap_with_the_coupling_eV": 3.06, "valence_top_at": "near k = (0.2, 0, 0.2)", "conduction_bottom_at": "zone-boundary point k = (0.5, 0.5, 0)", "valence_spin_splitting_meV": 0, "valence_spin_splitting_coefficient_α_eV_Å": 0, "conduction_spin_splitting_meV": 0, "conduction_spin_splitting_coefficient_α_eV_Å": 0}, "ground_state": {"method": "r²SCAN+rVV10", "program": "dft", "energy_above_hull_meV_per_atom": 250, "magnetic_order": "none"}, "notes_on_the_results": {"notes": ["Without the coupling, neither edge is a threefold level that lies clear of the other bands, so no split-off energy is given.", "The remaining notes are on the crystal's structure and ground state.", "Its volume ends 7% smaller than in the measured structure from which it began. The calculation leaves out thermal and zero-point expansion."]}, "run_times": {"this_property": ["r²SCAN single point, 2 runs (60 atoms): 13 s (20 k-points) and 19 s (80 k-points) on 16 vCPUs.", "r²SCAN single point with band energies, 2 runs (60 atoms, 20 k-points): 11 s (bands at 31 k-points) and 26 s (bands at 48 k-points) on 16 vCPUs.", "r²SCAN+SOC single point with band energies (60 atoms, 20 k-points, with a search for the band edges over many further k-points): 34 s on 16 vCPUs (AMD EPYC).", "Together these used 27 vCPU-minutes."]}}